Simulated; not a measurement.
{"formula": "Y2Rh3Ga5", "space_group": "Ibam", "property": "orbital make-up of the electronic states", "method": {"name": "r²SCAN, with Löwdin's projections of the states", "program": "our DFT code", "known_error": "In our tests on 61 crystals, our DFT code and VASP agreed within 0.05 eV on a centre and 1 point on a share nine times in ten, but another choice of orbitals often changes a share by 10 to 60% of itself, and typically moves a centre by 0.1 eV, or by 0.3 for an early metal's d and 0.7 for a metal's p."}, "notes": ["Our DFT code projects the states on free atoms' orbitals, made orthogonal by Löwdin's method, and our own script averages over energy, so counts and shares are approximate.", "A shell's centre is the mean energy of the middle 80% of its filled states, over all its element's atoms, and its marks are the means around their 10% and 90% points. Its count includes its share of the bonds, so a formally empty shell has one too.", "Energies are from the Fermi level, and states are counted down to −12 eV, or −17 for Y 4d, Ga 4s and Ga 4p. A shell may have gaps between its marks, so its centre is a mean and needn't be a level. Weight in a distant band can pull a mark far out, and the centre too.", "Densities of states are of both spins, and are converged to about 5%, except beside narrow peaks and in dips. Those at the Fermi level are averaged over about 0.1 eV, so beside a steep edge they take in its tail.", "The rest of the states lies in shells that aren't named, such as most elements' outer s, or in no orbital, as between the atoms. Most metals' empty p shells aren't projected on, so their neighbours' counts and shares take in part of that weight.", "The d shell of Y is wide enough to take in part of the neighbours' states, so its weight in the filled states and at the Fermi level can be too high."], "values": {"filled_shells": {"Y 4d": {"electrons_per_atom": 2.0, "centre_eV": -2.47, "lower_mark_eV": -6.7, "upper_mark_eV": -0.4}, "Rh 4d": {"electrons_per_atom": 8.3, "centre_eV": -2.6, "lower_mark_eV": -4.4, "upper_mark_eV": -1.1}, "Ga 4s": {"electrons_per_atom": 1.1, "centre_eV": -6.71, "lower_mark_eV": -9.2, "upper_mark_eV": -2.5}, "Ga 4p": {"electrons_per_atom": 2.1, "centre_eV": -3.11, "lower_mark_eV": -7.2, "upper_mark_eV": -0.6}}, "states_at_the_fermi_level_per_eV_per_atom": 0.37, "mean_states_per_eV_per_atom_in_ranges_from_the_fermi_level": {"−1.5 to 0 eV": 0.57, "−0.3 to 0 eV": 0.43, "0 to 0.3 eV": 0.38, "0 to 1.5 eV": 0.39}, "shares_at_the_fermi_level_percent": {"Ga 4p": 38, "Y 4d": 27, "Rh 4d": 25, "Ga 4s": 4, "the rest": 6}, "states_at_the_fermi_level_per_eV_per_atom_of_its_element": {"Y 4d": 0.51, "Rh 4d": 0.31, "Ga 4s": 0.028, "Ga 4p": 0.28}}, "structure": {"cell": {"a": 9.813, "b": 12.727, "c": 5.647}, "sites": [["Y", "8j", 0.227, 0.3601, 0], ["Rh", "4a", 0, 0, 0.25], ["Rh", "8j", 0.0879, 0.6491, 0], ["Ga", "4b", 0.5, 0, 0.25], ["Ga", "8g", 0, 0.2037, 0.25], ["Ga", "8j", 0.1758, 0.0887, 0]], "relaxed_in": "r²SCAN", "starting_structure": "a calculated one from the Open Quantum Materials Database"}, "ground_state": {"method": "r²SCAN", "program": "our DFT code", "energy_above_hull_meV_per_atom": 0, "magnetic_order": "none"}, "notes_on_the_results": {"notes": ["Within 1.5 eV of the Fermi level the density of states, per eV and atom and averaged over about 0.1 eV, is highest (0.75) at −0.80 eV. Within 1.5 eV of the Fermi level it is lowest (0.24) at +0.50 eV."]}, "run_times": {"this_property": ["Our DFT code, r²SCAN single point with density of states (20 atoms, 7×7×7 k-mesh, 14×14×14 k-mesh for the density of states): 2.5 min on 16 vCPUs (AMD EPYC)."]}}